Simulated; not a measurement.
{"series": "Loss of an alkene from NHtBu in In(NHtBu)Z2, in the gas", "what_changes": "the ligand Z, which stays", "about": "These values are gathered from the members' own records, and the series may have further members that aren't given here. A pair of members is compared in the methods that have both. The methods disagree on it if two put it in opposite orders, each by more than any stated margin, and it's otherwise too close to tell if one is within that margin. Signs are counted likewise. A percentage is null where the mean size is within the margin. Agreement between methods doesn't show that they're right.", "quantities": [{"quantity": "the reaction's enthalpy at 298 K, in kJ/mol", "methods_and_checks": ["Single points, in Gaussian bases, on PBE0-D3(BJ) structures, with shared vibrational and spin–orbit terms. CCSD(T) is in a triple-zeta basis, with MP2's correction to quadruple zeta. A member may never have been made. The check that follows covers only the members that are marked as within it. On 16 measured enthalpies of reductive elimination (of H2, CH4, SiH4 or a halogen, mostly from groups 13 and 14), ωB97M-V is off by a mean of 11 kJ/mol (3.7%), and passes the marks that were set beforehand."], "members": [{"member": "InH2(NHtBu) (Z = H)", "ωB97M-V": 60.4, "PBE0-D3(BJ)": 67.1, "r²SCAN-D4": 61.6, "ωB97M(2)": 65.4, "CCSD(T)": 63.7}, {"member": "InMe2(NHtBu) (Z = Me)", "ωB97M-V": 61.7, "PBE0-D3(BJ)": 67.5, "r²SCAN-D4": 62.1, "ωB97M(2)": 66.2, "CCSD(T)": 64.5}, {"member": "InCl2(NHtBu) (Z = Cl)", "note": "ωB97M-V's barrier is 27 kJ/mol above CCSD(T)'s 284 (both electronic), so the main value is unsure. Its own record has more doubts.", "ωB97M-V": 65.4, "PBE0-D3(BJ)": 71.9, "r²SCAN-D4": 65.7, "ωB97M(2)": 70.0, "CCSD(T)": 67.9}, {"member": "In(NHtBu)3 (Z = NHtBu, tert-butylamido)", "ωB97M-V": 63.2, "PBE0-D3(BJ)": 68.4, "r²SCAN-D4": 62.2, "ωB97M(2)": 67.0, "CCSD(T)": 64.7}], "agreement": {"margin": 4.0, "all methods": {"on_each_member's_sign": {"agree": 4, "disagree": 0}, "on_each_pair's_order": {"agree": 1, "disagree": 0, "too_close_to_tell": 5}}, "PBE0-D3(BJ) against ωB97M-V": {"on_each_member's_sign": {"agree": 4, "disagree": 0}, "on_each_pair's_order": {"agree": 1, "disagree": 0, "too_close_to_tell": 5}, "mean_difference": 6.05, "mean_absolute_difference_as_percent_of_the_mean_size": 9.7, "mean_absolute_difference_in_changes_between_members_as_percent_of_their_mean_size": null}, "r²SCAN-D4 against ωB97M-V": {"on_each_member's_sign": {"agree": 4, "disagree": 0}, "on_each_pair's_order": {"agree": 1, "disagree": 0, "too_close_to_tell": 5}, "mean_difference": 0.225, "mean_absolute_difference_as_percent_of_the_mean_size": 1.2, "mean_absolute_difference_in_changes_between_members_as_percent_of_their_mean_size": null}, "ωB97M(2) against ωB97M-V": {"on_each_member's_sign": {"agree": 4, "disagree": 0}, "on_each_pair's_order": {"agree": 1, "disagree": 0, "too_close_to_tell": 5}, "mean_difference": 4.47, "mean_absolute_difference_as_percent_of_the_mean_size": 7.1, "mean_absolute_difference_in_changes_between_members_as_percent_of_their_mean_size": null}, "CCSD(T) against ωB97M-V": {"on_each_member's_sign": {"agree": 4, "disagree": 0}, "on_each_pair's_order": {"agree": 1, "disagree": 0, "too_close_to_tell": 5}, "mean_difference": 2.53, "mean_absolute_difference_as_percent_of_the_mean_size": 4.0, "mean_absolute_difference_in_changes_between_members_as_percent_of_their_mean_size": null}}}, {"quantity": "the saddle point's enthalpy over the separate reactants at 298 K, in kJ/mol", "methods_and_checks": ["Single points, in Gaussian bases, on PBE0-D3(BJ) structures, with shared vibrational and spin–orbit terms. CCSD(T) is in a triple-zeta basis, with MP2's correction to quadruple zeta. A member may never have been made. The check that follows covers only the members that are marked as within it. A check on 9 measured activation energies (of β-hydride elimination from alkyls of B, Al and Ga, and of the decay of SiH4, Si2H6 and GeH4) missed its marks, as only 5 gave a saddle in PBE0. With ωB97M-V added for such saddles, 9 of the same cases give one, and ωB97M-V is off by a mean of 10 kJ/mol (6.3%), and most on Si2H6, whose saddle lies under its products. Its changes between like molecules are 83% off, and too few are clear for a verdict."], "members": [{"member": "InH2(NHtBu) (Z = H)", "ωB97M-V": 286.1, "PBE0-D3(BJ)": 267.6, "r²SCAN-D4": 259.9, "ωB97M(2)": 289.5, "CCSD(T)": 284.2}, {"member": "InMe2(NHtBu) (Z = Me)", "ωB97M-V": 268.7, "PBE0-D3(BJ)": 260.4, "r²SCAN-D4": 258.2, "ωB97M(2)": 274.3, "CCSD(T)": 272.3}, {"member": "InCl2(NHtBu) (Z = Cl)", "note": "ωB97M-V's barrier is 27 kJ/mol above CCSD(T)'s 284 (both electronic), so the main value is unsure. In ωB97M-V, the saddle is a mixture of spins (⟨S²⟩ is 0.24, against 0.00 for a pure singlet), and its energy isn't corrected for that.", "ωB97M-V": 295.0, "PBE0-D3(BJ)": 254.2, "r²SCAN-D4": 234.5, "ωB97M(2)": 290.5, "CCSD(T)": 268.4}, {"member": "In(NHtBu)3 (Z = NHtBu, tert-butylamido)", "ωB97M-V": 259.7, "PBE0-D3(BJ)": 249.8, "r²SCAN-D4": 244.9, "ωB97M(2)": 263.9, "CCSD(T)": 262.6}], "agreement": {"margin": 4.0, "all methods": {"on_each_member's_sign": {"agree": 4, "disagree": 0}, "on_each_pair's_order": {"agree": 2, "disagree": 3, "too_close_to_tell": 1}}, "PBE0-D3(BJ) against ωB97M-V": {"on_each_member's_sign": {"agree": 4, "disagree": 0}, "on_each_pair's_order": {"agree": 4, "disagree": 2}, "mean_difference": -19.4, "mean_absolute_difference_as_percent_of_the_mean_size": 7.0, "mean_absolute_difference_in_changes_between_members_as_percent_of_their_mean_size": 86.1}, "r²SCAN-D4 against ωB97M-V": {"on_each_member's_sign": {"agree": 4, "disagree": 0}, "on_each_pair's_order": {"agree": 2, "disagree": 3, "too_close_to_tell": 1}, "mean_difference": -28.0, "mean_absolute_difference_as_percent_of_the_mean_size": 10.1, "mean_absolute_difference_in_changes_between_members_as_percent_of_their_mean_size": 130.9}, "ωB97M(2) against ωB97M-V": {"on_each_member's_sign": {"agree": 4, "disagree": 0}, "on_each_pair's_order": {"agree": 5, "disagree": 0, "too_close_to_tell": 1}, "mean_difference": 2.17, "mean_absolute_difference_as_percent_of_the_mean_size": 1.6, "mean_absolute_difference_in_changes_between_members_as_percent_of_their_mean_size": 25.2}, "CCSD(T) against ωB97M-V": {"on_each_member's_sign": {"agree": 4, "disagree": 0}, "on_each_pair's_order": {"agree": 4, "disagree": 1, "too_close_to_tell": 1}, "mean_difference": -5.5, "mean_absolute_difference_as_percent_of_the_mean_size": 3.2, "mean_absolute_difference_in_changes_between_members_as_percent_of_their_mean_size": 77.4}}}]}